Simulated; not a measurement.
{"step": "Si–C + HF → Si–F + H–C", "site": "a vacancy of O", "place": "0.6 Å into the amorphous SiO₂ from interface 2, the C face, (000-1), of 4H-SiC under SiO₂", "stack": "SiO₂ on the polar faces of 4H-SiC (model 3)", "series": ["the reactions of one O vacancy (at O222, a vacancy of O) in a stack of SiO₂ on the polar faces of 4H-SiC (model 3), by the reagent"], "model": "The clean cell has 280 atoms and is 11.1 × 11.1 Å in the plane. It repeats 15 Å of 4H-SiC and 12 Å of amorphous SiO₂, with no vacuum. In the plane the 4H-SiC has r²SCAN's lattice constant (a = 3.078 Å). The film is one small, fully bonded network of about 2.2 g/cm³, which stands in for the glass. Interface 1 has 11 Si–O bonds to the film, with one C adatom on a hollow between three Si (the H3 site). Interface 2 has six C–Si and three C–O bonds to the film. The cell is one of 48 networks that were annealed by switching bonds under a model of springs, with eight H atoms on chosen sorts of site. The learned potential PET-MAD relaxed the lowest, and r²SCAN chose among eight for a low energy, a clean gap, a small field in the channel and a usual density. The cell was aged until 47 anneals and pushes with PET-MAD proposed nothing that r²SCAN put 0.01 eV lower. r²SCAN then relaxed its atoms and its period. A real interface has many local structures, and this is only one.", "method": "Plane-wave PAW DFT in our DFT code, with waves that fade out about a cutoff of 510 eV and end at 561, the one k-point (¼, ¼, ¼) and 0.01 eV of Gaussian smearing. A model of springs sketched routes for this step, with its possible partners and the sides from which they meet. PET-MAD and another learned potential followed those, and proposed 2 routes. The meta-GGA r²SCAN took a single point at each one's top, and relaxed the ends of each, with all atoms free in a fixed lattice. It ran a climbing-image nudged elastic band of five inner images on 1 of them. The screened hybrid HSE06 then relaxed that route's ends and band again. The values in the double range-separated hybrid HISS are single points on HSE06's structures. The values in r²SCAN+rVV10 and the GGA RPBE are single points on r²SCAN's structures. The periodic images of each stage's fitted dipole are removed by this study's own model of layered dielectrics. Every functional's start, top and end were solved with a search for lower electronic states. This is one step at one site of one model, and another mechanism can be lower. The energies have no vibrations, tunnelling or temperature.", "known_errors": "Against 10 measured activation energies of H₂'s reaction with dangling bonds and of the H's loss, with zero-point terms, HSE06 was 0.35 eV off on average (16% of their size). That missed our marks, but beat predicting no change between like cases. The others' mean misses were: HISS 0.36 eV (17%), r²SCAN 0.39 eV (18%). At the Si and Ge of a channel, its barriers counted from H₂ in the gas were on average 0.33 eV too low (21%), and its energies to free an H atom 0.48 eV too high (18%). Some of the measured barriers count from H₂ dissolved in the oxide, which could move that first error by 0.1 eV (6%) either way. Those are all in Si, SiGe, SiC or SiO₂, and no other material's, passivant's or step's energy was checked. In 162 cases drawn at random, a wider search from another seed found a top over 0.1 eV lower in r²SCAN for 11, by up to 1.05 eV (65% of its barrier). In 124 cases, VASP's r²SCAN barrier on the same structures differed by 0.01 eV on average (0.9%). A site alone was relaxed once from the clean stack's structure, with no search for lower forms. ", "notes": ["In HSE06 the program warned that an end may lie above its minimum, which would make the barrier from it too low.", "In HSE06 and r²SCAN an atom over 5 Å away moves by over 0.4 Å between the ends, so the energies may include a change in the stack itself."], "conventions": "The reaction energy is the end's less the start's. Each is this route's own local minimum, with the reactants or the products side by side, and their lowest form can lie well under it. Atoms keep their numbers in the clean stack, but for added ones and the site's own H, which follow those, and z runs across the layers. Each near atom is given in one periodic image, so a bond may cross the cell's edge. An IAO charge is an atom's charge in our DFT code's intrinsic atomic orbitals.", "bonds_in_HSE06": {"broken": ["C15–Si201", "F281–H282"], "formed": ["C15–H282", "Si201–F281"]}, "barrier_eV": {"HSE06": 2.58, "HISS": 2.71, "r²SCAN": 2.5, "r²SCAN+rVV10": 2.48, "RPBE": 2.58}, "reverse_barrier_eV": {"HSE06": 3.33, "HISS": 3.58, "r²SCAN": 3.33, "r²SCAN+rVV10": 3.29, "RPBE": 3.29}, "reaction_energy_eV": {"HSE06": -0.76, "HISS": -0.87, "r²SCAN": -0.83, "r²SCAN+rVV10": -0.81, "RPBE": -0.71}, "eV over the neutral site alone and HF in the gas": {"start": {"HSE06": 0.05, "HISS": -0.01, "r²SCAN": -0.12, "r²SCAN+rVV10": -0.28, "RPBE": 0.4}, "top": {"HSE06": 2.62, "HISS": 2.7, "r²SCAN": 2.38, "r²SCAN+rVV10": 2.2, "RPBE": 2.98}, "end": {"HSE06": -0.71, "HISS": -0.88, "r²SCAN": -0.96, "r²SCAN+rVV10": -1.09, "RPBE": -0.31}}, "agreement_of_the_functionals": {"spread_of_the_barrier": "0.23 eV, or 9% of HSE06's barrier", "all_give_the_reaction_energy_one_sign": true}, "paths": {"HSE06": {"distance_along_it_angstrom": [0.0, 2.37, 3.31, 5.51, 9.25, 12.08, 14.01], "uncorrected_energy_eV": [0.0, -0.01, 0.0, 0.14, 2.58, -0.42, -0.76], "lengths_angstrom": {"C15–Si201": [1.91, 1.9, 1.9, 1.9, 2.19, 3.4, 3.44], "C15–H282": [5.07, 5.78, 5.78, 4.01, 1.45, 1.07, 1.07], "Si201–F281": [3.58, 3.52, 3.57, 3.38, 1.98, 1.59, 1.59], "F281–H282": [0.94, 0.93, 0.93, 0.93, 1.09, 1.9, 2.06]}}, "r²SCAN": {"distance_along_it_angstrom": [0.0, 1.77, 3.47, 5.71, 7.93, 9.53, 11.8], "uncorrected_energy_eV": [0.0, 0.18, 0.96, 2.5, -0.37, -0.45, -0.83], "lengths_angstrom": {"C15–Si201": [1.91, 1.9, 1.92, 2.18, 3.24, 3.4, 3.45], "C15–H282": [5.06, 3.96, 3.05, 1.46, 1.06, 1.07, 1.07], "Si201–F281": [3.58, 3.33, 3.14, 2.03, 1.6, 1.6, 1.59], "F281–H282": [0.94, 0.94, 0.92, 1.1, 1.88, 1.89, 2.06]}}}, "hydrogen's_vibrations_in_r²SCAN": {"moving_atoms_with_all_others_held": ["H282"], "harmonic_modes_per_cm": {"start": [589, 779, 3496], "top": [191, 852, 1689], "end": [859, 891, 3180]}, "note": "The top's unstable mode needs atoms that are held here, so it isn't among these, and the top's zero-point term keeps a mode too many.", "zero_point_energy_to_add_eV": {"barrier": {"H": -0.132, "D": -0.093}, "reverse_barrier": {"H": -0.136, "D": -0.096}, "reaction_energy": {"H": 0.004, "D": 0.003}}}, "rates": {"about": "Estimates as (kT/h) exp(−barrier/kT), with any zero-point term above, and with no entropy or tunnelling. They are for atoms that already lie as at that end, so the supply of a reactant isn't in them. A barrier under 0.15 eV has none, nor has a path with no top between its ends, or an end that is held or that lies over a dip. The isotope ratio is from the harmonic partition functions of the modes above. An error of 0.1 eV is a factor of 18 at 125 °C, and of 6 at 400 °C.", "forward at 125 °C": {"log10_per_second": {"HSE06": -18.1, "HISS": -19.7, "r²SCAN": -17.1, "r²SCAN+rVV10": -16.8, "RPBE": -18.1}, "spread_in_decades": 2.9, "rate_over_that_with_D_for_every_moving_H": 2.7}, "forward at 400 °C": {"log10_per_second": {"HSE06": -5.2, "HISS": -6.2, "r²SCAN": -4.6, "r²SCAN+rVV10": -4.4, "RPBE": -5.2}, "spread_in_decades": 1.8, "rate_over_that_with_D_for_every_moving_H": 1.7}, "reverse at 125 °C": {"log10_per_second": {"HSE06": -27.5, "HISS": -30.7, "r²SCAN": -27.5, "r²SCAN+rVV10": -27.0, "RPBE": -27.0}, "spread_in_decades": 3.7, "rate_over_that_with_D_for_every_moving_H": 2.6}, "reverse at 400 °C": {"log10_per_second": {"HSE06": -10.8, "HISS": -12.6, "r²SCAN": -10.8, "r²SCAN+rVV10": -10.5, "RPBE": -10.5}, "spread_in_decades": 2.1, "rate_over_that_with_D_for_every_moving_H": 1.6}}, "electrons_in_HSE06": {"gap of 4H-SiC, eV": 3.13, "start": {"iao_charges": {"F281": -0.52, "H282": 0.46, "C15": -1.07, "Si201": 1.64}}, "top": {"iao_charges": {"F281": -0.47, "H282": 0.35, "C15": -1.04, "Si201": 1.69}}, "end": {"iao_charges": {"F281": -0.55, "H282": 0.19, "C15": -1.0, "Si201": 1.89}}}, "ends_in_HSE06": {"start": [{"atom": "F281", "bonds_angstrom": {"H282": 0.938}}, {"atom": "H282", "bonds_angstrom": {"F281": 0.938}}, {"atom": "C15", "bonds_angstrom": {"Si30": 1.903, "Si201": 1.909, "Si28": 1.922, "Si29": 1.925}, "bond_angles_degrees": [102.7, 105.4, 106.8, 108.8, 115.9, 116.5]}, {"atom": "Si201", "bonds_angstrom": {"O237": 1.606, "O266": 1.616, "O245": 1.622, "C15": 1.909}, "bond_angles_degrees": [100.6, 104.3, 104.3, 111.4, 117.4, 118.2]}], "end": [{"atom": "F281", "bonds_angstrom": {"Si201": 1.589}}, {"atom": "H282", "bonds_angstrom": {"C15": 1.074}}, {"atom": "C15", "bonds_angstrom": {"H282": 1.074, "Si29": 1.848, "Si30": 1.852, "Si28": 1.875}, "bond_angles_degrees": [103.3, 104.4, 107.4, 112.1, 113.5, 114.9]}, {"atom": "Si201", "bonds_angstrom": {"O266": 1.574, "F281": 1.589, "O237": 1.597, "O245": 1.6}, "bond_angles_degrees": [103.4, 106.1, 106.2, 109.3, 110.4, 120.6]}]}, "near_atoms_in_HSE06_angstrom": {"start": {"H282": [2.32, -0.58, -2.64], "F281": [1.55, -0.28, -3.09], "C15": [-1.21, 0.05, 0.94], "Si201": [-1.31, -0.29, -0.93], "Si30": [0.49, 0.58, 1.62], "H185": [1.77, -0.74, 0.02], "C4": [1.74, -0.69, 1.11], "O266": [-0.73, -1.7, -1.47], "C1": [1.01, 2.31, 1.06], "O237": [-0.56, 0.73, -1.93], "Si28": [-1.68, -1.65, 1.7], "H188": [-0.37, -2.9, 0.1], "C14": [-0.41, -2.9, 1.19], "Si29": [-2.5, 1.3, 1.64], "O245": [-2.9, -0.37, -1.24], "Si200": [0.09, 2.12, -2.38], "O258": [1.62, 2.32, -1.93], "O251": [-0.8, 3.15, -1.51], "C45": [0.45, 0.57, 3.55], "C6": [-2.09, 3.03, 1.03], "Si215": [-2.27, 3.15, -0.82], "H186": [-3.39, -2.16, 0.05], "Si207": [-1.15, -2.89, -2.48], "Si202": [-4.02, 0.71, -0.78], "C43": [-1.69, -1.64, 3.58], "C12": [-4.22, 0.81, 1.05], "O236": [3.76, -1.37, -2.23], "C44": [-2.52, 1.3, 3.54], "Si212": [4.3, -1.76, -3.78], "O270": [3.25, -1.47, -4.96]}, "top, those over 0.1 Å from the start": {"H282": [0.0, 0.0, 0.0], "F281": [0.6, -0.06, -0.91], "Si201": [-1.33, -0.26, -1.28], "Si30": [0.57, 0.59, 1.73], "H185": [1.94, -0.76, 0.17], "C4": [1.82, -0.71, 1.25], "O266": [-0.91, -1.75, -1.63], "O237": [-0.91, 0.78, -2.48], "Si200": [0.02, 2.11, -2.49], "O258": [1.54, 2.16, -1.92], "O251": [-0.8, 3.05, -1.45], "Si207": [-1.22, -2.99, -2.58], "Si212": [4.15, -1.69, -3.71], "O270": [3.04, -1.35, -4.84]}, "end, those over 0.1 Å from the start": {"H282": [-1.16, 0.19, 0.21], "F281": [-0.17, -1.01, -1.13], "C15": [-1.18, 0.15, 1.29], "Si201": [-1.26, -0.4, -2.11], "Si30": [0.55, 0.62, 1.76], "H185": [1.78, -0.65, 0.07], "O266": [-1.73, -1.59, -3.03], "O237": [-0.43, 0.66, -2.97], "Si29": [-2.47, 1.37, 1.78], "O245": [-2.54, 0.05, -1.27], "Si200": [0.16, 2.12, -2.59], "O258": [1.61, 2.15, -1.9], "O251": [-0.86, 2.68, -1.48], "C45": [0.51, 0.6, 3.65], "H186": [-3.3, -2.1, 0.06], "Si207": [-1.51, -3.18, -2.93], "Si202": [-3.9, 0.8, -0.75], "O236": [3.8, -1.38, -2.1], "C44": [-2.5, 1.35, 3.64], "Si212": [4.15, -1.72, -3.68], "O270": [3.01, -1.39, -4.79]}}, "run_times": ["r²SCAN relaxation in our DFT code (280 atoms): 40 s on 16 vCPUs (AMD EPYC).", "r²SCAN single point with a search for lower states in our DFT code, 5 runs (279 to 281 atoms): 90 to 266 s each on 16 vCPUs (AMD EPYC, AMD EPYC 9755, Intel Xeon).", "sketches of the reaction's routes from a model of springs: 5 s on 2 vCPUs (AMD EPYC).", "searches for saddles and their ends with a learned potential, and not DFT (281 atoms): 38 s on one shared H100.", "r²SCAN single point in our DFT code, 2 runs (281 atoms): 34 to 78 s each on 16 vCPUs (AMD EPYC, Intel Xeon).", "r²SCAN relaxation of a reaction's end in our DFT code, 5 runs (279 to 281 atoms): 129 to 333 s each on 16 vCPUs (AMD EPYC 9755, Intel Xeon, Intel Xeon Platinum 8488C).", "search of the reaction's routes with the learned potential PET-MAD (281 atoms): 1,248 s on 16 vCPUs (AMD EPYC).", "r²SCAN elastic band in our DFT code (281 atoms): 1,083 s on 16 vCPUs (Intel Xeon).", "HSE06 relaxation in our DFT code (280 atoms): 263 s on 16 vCPUs (AMD EPYC).", "HSE06 single point with a search for lower states in our DFT code (280 atoms): 31 s on one H200.", "HSE06 relaxation of a reaction's end in our DFT code, 2 runs (279 to 281 atoms): 14 to 20 s each on one H100.", "HSE06 relaxation of a reaction's end in our DFT code (281 atoms): 241 s on 16 vCPUs (AMD EPYC).", "HSE06 elastic band in our DFT code (281 atoms): 2,418 s on 32 vCPUs (AMD EPYC).", "HSE06 single point with a search for lower states in our DFT code, 3 runs (281 atoms): 505 to 800 s each on 32 vCPUs (AMD EPYC, Intel Xeon).", "HSE06 single point with a search for lower states in our DFT code (279 atoms): 30 s on one H100.", "HISS single point with a search for lower states in our DFT code, 3 runs (281 atoms): 542 to 610 s each on 32 vCPUs (AMD EPYC).", "HISS single point with a search for lower states in our DFT code (280 atoms): 70 s on one H200.", "HISS single point with a search for lower states in our DFT code (279 atoms): 53 s on one H100.", "RPBE single point with a search for lower states in our DFT code, 5 runs (279 to 281 atoms): 58 to 182 s each on 16 vCPUs (AMD EPYC, Intel Xeon).", "r²SCAN+rVV10 single point with a search for lower states in our DFT code, 5 runs (279 to 281 atoms): 124 to 270 s each on 16 vCPUs (Intel Xeon, Intel Xeon 6975P-C).", "r²SCAN displacements of hydrogen in our DFT code, 3 runs (281 atoms): 142 to 424 s each on 16 vCPUs (AMD EPYC, Intel Xeon)."]}